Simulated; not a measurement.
{"formula": "BaSeS2", "space_group": "P-42_1m", "property": "phonon spectrum", "method": {"name": "harmonic phonons by finite displacements in r²SCAN+rVV10", "program": "The DFT code for the forces and phonopy 4.13 for the interpolation, with our own scripts for the force constants and sums", "known_error": "In our tests of r²SCAN on insulators without moments, the highest optical frequency at Γ, without any longitudinal shift, was typically 1.3% from the measured one (91 crystals) and the entropy at 298 K 1.2% (62), with nine in ten within about 6 and 4%, but one soft polar mode was 30% too low."}, "notes": ["The force constants are from frozen waves at 7 distinct wavevectors, on a superlattice that is at least 16 Å across.", "The LO–TO splitting is from Born charges and ε∞ found by perturbation theory with r²SCAN.", "The optical frequencies at Γ are without the shift of the longitudinal modes.", "The sums over the modes are given whether or not the crystal survives to each temperature, and leave out anharmonicity and thermal expansion.", "An instability between the calculated wavevectors could be missed, as could a weak one to a uniform strain.", "The Debye temperature is that of a Debye spectrum with the same mean frequency, and can lie far from the usual one, which rests on the sound waves.", "The dispersion's lines are in the reciprocal axes of the conventional cell, and run from Γ up to the wave that doubles the primitive cell. A point with * is interpolated, which is least sure for the lowest branches, and can make a real mode imaginary. At ζ = 0 the longitudinal modes have their shift for that direction.", "The remaining notes are on the crystal's structure and ground state.", "The gap in r²SCAN+rVV10 is typically 20 to 30% too narrow, by our tests."], "values": {"has_imaginary_modes": false, "highest_frequency_cm-1": 378, "optical_frequencies_at_gamma_cm-1": [73, 74, 74, 80, 95, 95, 97, 122, 122, 159, 159, 181, 189, 191, 191, 193, 211, 356, 356, 363, 365], "highest_longitudinal_frequency_at_gamma_cm-1": 377, "frequencies_at_zone_boundary_cm-1": {"M": [46, 46, 62, 62, 78, 78, 82, 82, 114, 114, 115, 115, 157, 157, 189, 189, 193, 193, 206, 206, 358, 358, 365, 365], "X": [53, 53, 57, 57, 79, 79, 89, 89, 91, 91, 119, 119, 158, 158, 185, 185, 192, 192, 212, 212, 357, 357, 365, 365], "Z": [61, 61, 65, 65, 91, 91, 93, 96, 107, 124, 124, 126, 140, 140, 179, 190, 190, 199, 201, 207, 349, 349, 376, 377], "R": [65, 65, 69, 69, 97, 97, 100, 100, 107, 107, 120, 120, 145, 145, 183, 183, 198, 198, 201, 201, 349, 349, 376, 376], "A": [67, 67, 71, 71, 96, 96, 102, 102, 103, 103, 119, 119, 148, 148, 188, 188, 196, 196, 199, 199, 349, 349, 375, 375]}, "dispersion_cm-1": {"(ζ, 0, 0)": {"ζ = 0": [0, 0, 0, 73, 74, 74, 80, 95, 97, 106, 122, 133, 159, 161, 181, 189, 191, 193, 211, 213, 356, 360, 363, 365], "ζ = 1/8*": [14, 18, 23, 70, 74, 75, 80, 94, 98, 105, 121, 132, 159, 161, 182, 189, 191, 193, 211, 213, 356, 360, 363, 365], "ζ = 1/4*": [29, 33, 45, 66, 72, 78, 82, 92, 98, 101, 119, 128, 158, 160, 183, 189, 190, 193, 212, 212, 356, 359, 364, 365], "ζ = 3/8*": [42, 46, 60, 63, 68, 81, 85, 90, 96, 96, 117, 124, 158, 159, 184, 187, 191, 193, 212, 212, 356, 358, 364, 365], "ζ = 1/2": [53, 53, 57, 57, 79, 79, 89, 89, 91, 91, 119, 119, 158, 158, 185, 185, 192, 192, 212, 212, 357, 357, 365, 365]}, "(ζ, ζ, 0)": {"ζ = 0": [0, 0, 0, 73, 74, 74, 80, 95, 97, 106, 122, 133, 159, 161, 181, 189, 191, 193, 211, 213, 356, 360, 363, 365], "ζ = 1/8*": [14, 21, 38, 69, 74, 76, 80, 92, 96, 106, 121, 132, 159, 160, 182, 190, 191, 193, 211, 212, 356, 359, 364, 365], "ζ = 1/4*": [28, 40, 62, 70, 71, 78, 82, 85, 93, 107, 118, 129, 158, 159, 184, 189, 191, 193, 209, 210, 357, 358, 364, 365], "ζ = 3/8*": [40, 52, 55, 64, 79, 81, 82, 85, 100, 112, 116, 123, 157, 158, 187, 189, 192, 193, 207, 208, 358, 358, 364, 365], "ζ = 1/2": [46, 46, 62, 62, 78, 78, 82, 82, 114, 114, 115, 115, 157, 157, 189, 189, 193, 193, 206, 206, 358, 358, 365, 365]}, "(0, 0, ζ)": {"ζ = 0": [0, 0, 0, 73, 74, 74, 80, 95, 95, 111, 122, 122, 159, 159, 181, 189, 191, 191, 211, 225, 356, 356, 363, 377], "ζ = 1/8*": [25, 25, 39, 73, 73, 77, 83, 93, 93, 112, 122, 122, 156, 156, 180, 192, 192, 192, 209, 223, 355, 355, 366, 378], "ζ = 1/4*": [46, 46, 71, 71, 73, 85, 89, 89, 90, 115, 122, 122, 150, 150, 179, 191, 191, 196, 205, 217, 352, 352, 370, 378], "ζ = 3/8*": [60, 60, 65, 65, 90, 90, 91, 94, 99, 121, 123, 123, 143, 143, 179, 190, 190, 198, 202, 210, 350, 350, 374, 378], "ζ = 1/2": [61, 61, 65, 65, 91, 91, 93, 96, 107, 124, 124, 126, 140, 140, 179, 190, 190, 199, 201, 207, 349, 349, 376, 377]}}, "density_of_states": {"bin_width_cm-1": 20, "percent_of_modes": [0, 1, 5, 13, 17, 10, 4, 8, 0, 17, 8, 0, 0, 0, 0, 0, 0, 8, 8]}, "mean_frequency_cm-1": 165, "mean_frequency_by_element_cm-1": {"Ba": 83, "Se": 147, "S": 215}, "debye_temperature_of_the_mean_frequency_K": 317, "widest_gap_cm-1": 124, "branch_groups": [{"branches": 12, "range_cm-1": [0, 133], "kinetic_energy_percent": {"Ba": 48, "Se": 38, "S": 14}}, {"branches": 2, "range_cm-1": [140, 161], "kinetic_energy_percent": {"S": 89}}, {"branches": 6, "range_cm-1": [179, 225], "kinetic_energy_percent": {"S": 92}}, {"branches": 4, "range_cm-1": [349, 378], "kinetic_energy_percent": {"S": 75, "Se": 25}}], "zero_point_energy_meV_per_atom": 30.7, "vibrational_free_energy_meV_per_atom": {"50 K": 30, "100 K": 25, "200 K": 4, "298 K": -29, "600 K": -170, "1000 K": -417}, "vibrational_entropy_J_per_K_mol_atoms": {"50 K": 4.8, "100 K": 13.6, "200 K": 26.9, "298 K": 35.9, "600 K": 52.7, "1000 K": 65.3}, "isochoric_heat_capacity_J_per_K_mol_atoms": {"50 K": 8.9, "100 K": 16.3, "200 K": 21.7, "298 K": 23.3, "600 K": 24.5, "1000 K": 24.8}, "isochoric_specific_heat_at_298_K_J_per_g_K": 0.332, "mean_on_site_force_constant_N_per_m": {"Ba": 64, "Se": 146, "S": 104}, "rms_displacement_along_one_axis_at_298_K_Å": {"Ba": 0.106, "Se": 0.102, "S": 0.107}, "rms_displacement_along_one_axis_at_0_K_Å": {"Ba": 0.041, "Se": 0.045, "S": 0.056}, "rms_displacement_by_axis_at_298_K_Å": {"Ba": {"c": 0.096, "perpendicular to c": 0.111}, "Se": {"c": 0.106, "perpendicular to c": 0.1}, "S": {"c": 0.115, "perpendicular to c": 0.103}}}, "structure": {"cell": {"a": 7.051, "c": 4.088}, "sites": [["Ba", "2a", 0, 0, 0], ["Se", "2c", 0, 0.5, 0.1783], ["S", "4e", 0.1855, 0.6855, 0.4838]], "relaxed_in": "r²SCAN+rVV10", "starting_structure": "a calculated one from the Open Quantum Materials Database"}, "ground_state": {"method": "r²SCAN+rVV10", "program": "dft", "energy_above_hull_meV_per_atom": 0, "magnetic_order": "none"}, "notes_on_the_results": {"notes": ["The zone's boundary is listed only where a wave doubles the cell. The softest mode there has 88% of its kinetic energy on Ba and 12% on S, and moves the atoms mostly perpendicular to c. Ba moves furthest."]}, "run_times": {"this_property": ["r²SCAN+rVV10 single point, 9 runs (8 atoms, 128 k-points): 18 to 28 s each on 4 vCPUs (AMD EPYC), summing to 3.5 min.", "r²SCAN+rVV10 single point, 38 runs: from 11 s (16 atoms, 64 k-points) to 31 s (32 atoms, 32 k-points) on 16 vCPUs (AMD EPYC), summing to 11 min.", "r²SCAN DFPT permittivity and Born charges with their ground state (8 atoms, 72 k-points, further k-points of its own for the field's response): 41 s on 4 vCPUs (AMD EPYC).", "phonopy, phonon spectrum and thermal properties from given force constants (8 atoms): 2 s on 4 vCPUs (AMD EPYC).", "phonopy, phonon density of states from given force constants (8 atoms): 2 s on 4 vCPUs (AMD EPYC).", "phonopy, phonon dispersion from given force constants (8 atoms): 2 s on 4 vCPUs (AMD EPYC).", "Together these used 3.3 vCPU-hours."]}}